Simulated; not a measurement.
{"formula": "Li3In(PO4)2", "space_group": "C2/m", "property": "spin–orbit splittings at the band edges", "method": {"name": "r²SCAN with spin–orbit coupling", "program": "dft", "known_error": "In our tests on 11 semiconductors with no atom heavier than tellurium, r²SCAN's split-off energies were typically 5% under the measured ones (in Carrier and Wei, arXiv:cond-mat/0403409), while its gaps are usually too narrow, and its spin splittings have had only one test against measurement (Sakano et al., arXiv:1205.3005)."}, "notes": ["The bands, and so the gap, were made self-consistent with spin–orbit coupling, with no atom moved.", "The crystal has an inversion, which with time reversal keeps every level twofold, so no band's spins are split.", "Coordinates of k are in the reciprocal axes of the conventional cell.", "The remaining notes are on the crystal's structure and ground state.", "The gap in r²SCAN is typically 20 to 30% too narrow, by our tests."], "structure": {"cell": {"a": 8.306, "b": 5.509, "c": 6.204, "beta": 90.44}, "sites": [["Li", "2a", 0, 0, 0], ["Li", "4i", 0.3322, 0, 0.2172], ["In", "2c", 0, 0, 0.5], ["P", "4i", 0.3527, 0, 0.7401], ["O", "4i", 0.2417, 0, 0.9306], ["O", "4i", 0.2571, 0, 0.5254], ["O", "8j", 0.0316, 0.2759, 0.254]], "relaxed_in": "r²SCAN", "starting_structure": "a calculated one, made by putting other elements into a structure from the Materials Project or the Crystallography Open Database and relaxing it with the learned potential PET-OMat"}, "values": {"r²SCAN_gap_without_the_coupling_eV": 4.44, "r²SCAN_gap_with_the_coupling_eV": 4.44, "valence_top_at": "zone-boundary point k = (1, 0, 0)", "conduction_bottom_at": "Γ", "valence_spin_splitting_meV": 0, "valence_spin_splitting_coefficient_α_eV_Å": 0, "conduction_spin_splitting_meV": 0, "conduction_spin_splitting_coefficient_α_eV_Å": 0}, "ground_state": {"method": "r²SCAN", "program": "dft", "energy_above_hull_meV_per_atom": 19, "magnetic_order": "none"}, "notes_on_the_results": {"notes": ["Without the coupling, neither edge is a threefold level that lies clear of the other bands, so no split-off energy is given."]}, "run_times": {"this_property": ["r²SCAN+SOC single point with band energies (14 atoms, 60 k-points, with a search for the band edges over many further k-points): 13 s on 16 vCPUs (Intel Xeon)."]}}